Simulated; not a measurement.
{"formula": "Ti3Pd4Au", "space_group": "Pmma", "property": "electric field gradients and quadrupole couplings", "method": {"name": "r²SCAN", "program": "our DFT code", "known_error": "These runs use our DFT code's usual PAW data, as the ground state did."}, "notes": ["The gradients are for atoms at rest. Vzz is the tensor's principal value of largest size. A coupling is the size of eQVzz/h, for the isotope's tabulated quadrupole moment Q (Stone, IAEA, INDC(NDS)-0833, 2021). A site's number counts its element's sites in the structure's order.", "Spin–orbit coupling is left out, which can move the gradients at and beside Au. In our tests it moved some heavy elements' by next to nothing, and Bi's in Bi₂Se₃ by over half.", "The gradients are those of the magnetic state, whose order, uneven filling of the orbitals or slight distortion can give a site a gradient or an asymmetry that the structure's symmetry forbids. Where it makes a site's atoms differ, the largest is given. An NQR line leaves out the hyperfine field of that order, which would split it.", "The remaining notes are on the crystal's structure and ground state.", "r²SCAN can give a metal moments that are too large, or that the real one lacks, and can choose the wrong order."], "values": {"sites": {"Ti1": {"Vzz_1e21_V_per_m2": 2.59, "asymmetry": 0.06, "isotope": "49Ti", "quadrupole_coupling_size_MHz": 15.5, "highest_NQR_line_MHz": 3.31}, "Ti2": {"Vzz_1e21_V_per_m2": -1.43, "asymmetry": 0.19, "isotope": "49Ti", "quadrupole_coupling_size_MHz": 8.55, "highest_NQR_line_MHz": 1.83}, "Ti3": {"Vzz_1e21_V_per_m2": -2.04, "asymmetry": 0.16, "isotope": "49Ti", "quadrupole_coupling_size_MHz": 12.2, "highest_NQR_line_MHz": 2.6}, "Pd1": {"Vzz_1e21_V_per_m2": 5.61, "asymmetry": 0.29, "isotope": "105Pd", "quadrupole_coupling_size_MHz": 89.6, "highest_NQR_line_MHz": 26.4}, "Pd2": {"Vzz_1e21_V_per_m2": 6.21, "asymmetry": 0.0, "isotope": "105Pd", "quadrupole_coupling_size_MHz": 99.0, "highest_NQR_line_MHz": 29.7}, "Au": {"Vzz_1e21_V_per_m2": -12.2, "asymmetry": 0.59, "Vzz_axis": "at 40° to its shortest bond (to Pd)", "isotope": "197Au", "quadrupole_coupling_size_MHz": 161, "highest_NQR_line_MHz": 85.0}}}, "structure": {"cell": {"a": 9.157, "b": 5.634, "c": 4.8}, "sites": [["Ti", "2a", 0, 0, 0], ["Ti", "2e", 0.25, 0, 0.3801], ["Ti", "2f", 0.25, 0.5, 0.3471], ["Pd", "4h", 0, 0.247, 0.5], ["Pd", "4k", 0.25, 0.2464, 0.8585], ["Au", "2b", 0, 0.5, 0]], "relaxed_in": "r²SCAN", "starting_structure": "a calculated one from the Alexandria database"}, "ground_state": {"method": "r²SCAN", "program": "our DFT code", "energy_above_hull_meV_per_atom": 82, "magnetic_order": "antiferromagnetic"}, "notes_on_the_results": {"notes": ["By Löwdin's projections in our DFT code, Au's d orbitals hold 9.63 electrons, and dxy + dx²−y² − (dxz + dyz)/2 − dz² is −0.02, with z along the axis of Vzz. These counts move charge from anions to cations, so they compare only between sites with like neighbours, and to about 0.03 electron. A positive imbalance makes Vzz more positive, but uneven p orbitals, which aren't counted, often outweigh it.", "The gradient at Pd1 and Pd2 is what is left of large parts that cancel. In our repeats of gradients over 0.3 × 10²¹ V/m² that passed our other checks, our DFT code's and VASP's sizes differed by over a quarter at 3 of 36 sites of Pd.", "The gradient at Au is less sure than the known error says. Those of linear gold(I) were 11 to 38% too small, and those of square-planar gold(III) up to 1.9 mm/s off, most of all where the measured one is near zero.", "At Ti1, Ti2, Ti3, Pd1 and Pd2, a coarser mesh of k-points may change the gradient by up to a quarter, or by 0.04 × 10²¹ V/m² where it is small."]}, "run_times": {"this_property": ["Our DFT code, r²SCAN single point with electric field gradients (32 atoms, 240 k-points, spin-polarised): 9.4 min on 16 vCPUs (Intel Xeon).", "Our DFT code, r²SCAN single point with electric field gradients on a coarser k-mesh as a check (32 atoms, 128 k-points, spin-polarised): 89 s on 16 vCPUs (Intel Xeon).", "Our DFT code, r²SCAN single point (32 atoms, 192 k-points, spin-polarised): 3.7 min on 16 vCPUs (Intel Xeon).", "Together these used 3.9 vCPU-hours."]}}